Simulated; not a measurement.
{"formula": "SiTeI", "space_group": "C2/m", "property": "effective masses", "method": {"name": "r²SCAN+rVV10 without spin–orbit coupling or phonons, as the bare bands' conductivity masses, averaged over each edge's carriers at 300 K", "program": "The DFT code and BoltzTraP2 26.3.1", "known_error": "In our tests against HSE06 with spin–orbit coupling, r²SCAN's mean masses were 8% off for the electrons of 12 semiconductors and 13% off for the holes of nine, which were mostly too light."}, "notes": ["A carrier's mass is the harmonic mean over directions.", "The distance to the next band is the least at one k-point, among the states within 0.1 eV of the edge.", "Spin–orbit coupling on its heavy atoms can change the masses markedly.", "Coordinates of k are in the reciprocal axes of the conventional cell.", "The remaining notes are on the crystal's structure and ground state.", "The gap in r²SCAN+rVV10 is typically 20 to 30% too narrow, by our tests."], "caution": "The crystal's structure or ground state is in some doubt; see the notes after the results.", "values": {"electron_mass_mₑ": 0.24, "electron_masses_by_direction_mₑ": {"along b": 0.11, "at 15° from the normal to the ab plane": 0.34, "at 15° from a": 1.5}, "electron_density_of_states_mass_mₑ": 0.38, "effective_density_of_conduction_states_at_300_K_per_cm3": 6e+18, "conduction_bottom_at": "zone-boundary point k = (0, 0, 0.5)", "distance_to_the_next_conduction_band_eV": 0.2, "hole_mass_mₑ": 0.58, "hole_masses_by_direction_mₑ": {"at 7° from the normal to the ab plane": 0.3, "at 7° from a": 0.91, "along b": 1.4}, "hole_density_of_states_mass_mₑ": 0.8, "effective_density_of_valence_states_at_300_K_per_cm3": 1.8e+19, "valence_top_at": "zone-boundary point k = (0, 0, 0.5)", "distance_to_the_next_valence_band_eV": 0.39}, "structure": {"cell": {"a": 15.062, "b": 3.91, "c": 7.976, "beta": 115.53}, "sites": [["Si", "4i", 0.0244, 0, 0.1603], ["Te", "4i", 0.3612, 0, 0.692], ["I", "4i", 0.1238, 0, 0.7873]], "relaxed_in": "r²SCAN+rVV10", "starting_structure": "a calculated one from the Alexandria database"}, "ground_state": {"method": "r²SCAN+rVV10", "program": "dft", "energy_above_hull_meV_per_atom": 25, "magnetic_order": "none"}, "notes_on_the_results": {"notes": ["The remaining notes are on the crystal's structure and ground state.", "The crystal's relaxation moved far from the starting structure."]}, "run_times": {"this_property": ["r²SCAN+rVV10 single point with band energies (6 atoms, 48 k-points, bands at 86 k-points): 25 s on 4 vCPUs (Intel Xeon).", "r²SCAN+rVV10 single point with band energies, 4 runs (6 atoms, 48 k-points): from 11 s (bands at 258 k-points) to 13 s (bands at 283 k-points) on 16 vCPUs (Intel Xeon), summing to 47 s.", "BoltzTraP2, band interpolation and Boltzmann transport (6 atoms, 4 bands, 599 irreducible k-points): 6 s on 4 vCPUs (AMD EPYC).", "Together these used 15 vCPU-minutes."]}}